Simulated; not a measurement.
{"formula": "ZnSe", "space_group": "P6_3mc", "property": "Bader charges", "method": {"name": "r²SCAN, with Bader's analysis of the density", "program": "our DFT code", "known_error": "In our tests on over 100 crystals, our DFT code's and VASP's mean charges of an element differed by 0.01 e in the median, and by about 0.3 e at most, in perchlorates, where our DFT code's match a calculation with all the electrons."}, "notes": ["A Bader charge is not an oxidation state: in a salt it's usually smaller, and in an alloy it also counts how the atoms share the space.", "Our own script averages the atoms' charges, and gives any maximum of the density on a bond between two like atoms of a non-metal or metalloid to those atoms.", "The remaining notes are on the crystal's structure and ground state.", "The gap in r²SCAN is typically 20 to 30% too narrow, by our tests."], "values": {"mean_charges_e": {"Zn": 0.84, "Se": -0.84}, "mean_basin_volumes_Å3": {"Zn": 14.6, "Se": 30.9}}, "structure": {"cell": {"a": 4, "c": 6.57}, "sites": [["Zn", "2b", "1/3", "2/3", 0], ["Se", "2b", "1/3", "2/3", 0.374]], "relaxed_in": "r²SCAN", "starting_structure": "a measured one from the Crystallography Open Database"}, "ground_state": {"method": "r²SCAN", "program": "our DFT code", "energy_above_hull_meV_per_atom": 0, "magnetic_order": "none"}, "run_times": {"this_property": ["Our DFT code, r²SCAN single point with Bader charges (4 atoms, 486 k-points): 11 s on 4 vCPUs (Intel Xeon)."]}}